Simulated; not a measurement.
{"material": "HfO2 with Zr on 75% of the cation sites, with the dopants filling adjacent cation planes in turn, normal to the polar phase's a axis, stress-free", "series": ["HfO2 with n Zr on cation sites, in a cell of 32 formula units, with the dopants filling adjacent cation planes in turn, normal to the polar phase's a axis, stress-free: the number n changes", "HfO2 with 24 Zr on cation sites, in a cell of 32 formula units, stress-free: the dopants' arrangement changes"], "method": "Plane-wave PAW DFT in our DFT code, with static nuclei, in a neutral periodic cell of 32 formula units, Zr24Hf8O64. Structures were searched with the learned potential PET-MAD, which also proposed the steps, and relaxed on r²SCAN+rVV10's forces at the k-point (¼, ¼, ¼). Values in r²SCAN, PBEsol and LDA are each relaxed again in that functional, on its own lattice, and HSE06's are single points on the r²SCAN+rVV10 structures. Energies, gaps and charges are taken on four k-points that include Γ, after a search for lower electronic states, which also tries spin in the main method, and in the others if the gap is narrow. A gap is between the last filled and the first empty level there, a defect's included. The smooth cutoff is centred at 570 eV, or 510 eV in HSE06. The cell's edges are free and its angles held, but for the monoclinic phase's own. The polar phase's long axis is a, its polar and spacer layers alternate along b, and its polar axis is c. Space groups are those of the pure oxides. Each phase was tested for a plateau by relaxing its atoms further, towards 0.001 eV/Å, and then its cell if they moved, and any fall of over 0.5 meV per formula unit was kept. Coordinations are Hoppe's effective ones, with their weighted bond lengths. The search for the tetragonal phase leans against forms in which Hf and Zr lose their eighth bond, and of two searches for a sevenfold phase, one that keeps it whole is preferred to one that half collapses. Two cells' levels are lined up by the mean electrostatic potential at their O atoms. There is no vibrational, surface or interface energy.", "known_errors": ["The checks against measurements give mean differences, for r²SCAN+rVV10 unless another method is named. Our marks were set beforehand. A value's is in brackets, and changes between compositions or stresses have to be within 50% of their size, with 80% going the right way.", "The polar phase's lattice constants, against measured ones of HfO2 with Ce, Y or Zr and of ZrO2: 0.6% off on 16 values (mark 1%). This met our marks.", "The HSE06 gap, against a film of Hf0.5Zr0.5O2: 6% too high on 1 value (mark 10%). This met our marks.", "The tetragonal phase's energy over the monoclinic's at 0 K, against the heats of that change in hot HfO2 and ZrO2: 28% too high on 2 values (mark 30%); the change is 98% off. This missed our marks.", "Whether the dopants with which one lab found a high remanent polarisation (Y, La, Sr, Ba, Nd, Sm and Er) favour polar over monoclinic HfO2, at 6.25%, more than those with a low one (Al, Ga, In, Mg, Co and Ni): 42 of 42 pairs go the right way. This met our marks. The order within either group wasn't tested.", "Which way HfO2's phases move with more Y, Sr, Ba, Mg or Ce, against experiment: 5 of 6 go the right way. This met our marks. The wrong one is Mg's.", "Other dopants weren't checked, nor the effects of vacancies or strain.", "VASP's r²SCAN+rVV10 differs by 6% on 23 energies (of 36 meV per formula unit on average).", "In undoped crystals, on 33 energies (of 47 meV per formula unit on average), the differences from the RPA are 6% for r²SCAN+rVV10, 33% for r²SCAN, 13% for PBEsol, 35% for LDA and 50% for HSE06.", "A doped cell's stress-free phases are searched twice, the second time harder. So a lower form may remain.", "Another quasi-random arrangement of the dopants changed 84 energies between phases by 24% on average, and 28 meV per formula unit at most."], "doubts": ["Some of these results are doubtful; see the notes after them."], "energy_over_the_polar_phase_meV_per_formula_unit": {"monoclinic (P2₁/c)": {"r²SCAN+rVV10": -36.5, "r²SCAN": -53.0, "PBEsol": -54.5, "LDA": -41.8, "HSE06": -63.8, "methods_agree_on_the_sign": "yes"}, "antipolar orthorhombic (Pbca)": {"r²SCAN+rVV10": -15.5, "r²SCAN": -11.6, "PBEsol": -12.6, "LDA": -14.6, "HSE06": -9.0, "methods_agree_on_the_sign": "yes"}, "tetragonal (P4₂/nmc)": {"r²SCAN+rVV10": 40.7, "r²SCAN": 43.8, "PBEsol": 38.4, "LDA": 24.9, "HSE06": 42.8, "methods_agree_on_the_sign": "yes"}, "non-polar orthorhombic (Pbcn)": {"r²SCAN+rVV10": 99.8, "r²SCAN": 59.9, "PBEsol": 96.8, "HSE06": 31.6, "methods_agree_on_the_sign": "yes among these, but there is no value in LDA"}}, "lowest_of_these": {"r²SCAN+rVV10": "monoclinic", "r²SCAN": "monoclinic", "PBEsol": "monoclinic", "LDA": "monoclinic", "HSE06": "monoclinic"}, "changes": {"from": "HfO2 with Zr on 75% of the cation sites, stress-free", "the polar phase's own energy, in meV per formula unit": {"r²SCAN+rVV10": 0.0, "r²SCAN": 0.1, "PBEsol": 0.0, "LDA": 0.1, "HSE06": 0.1, "methods_agree_on_the_sign": "too close to tell"}, "the monoclinic (P2₁/c) phase's energy over the polar phase's, in meV per formula unit": {"r²SCAN+rVV10": -0.1, "r²SCAN": 0.0, "PBEsol": 0.0, "LDA": -0.1, "HSE06": 0.1, "methods_agree_on_the_sign": "too close to tell"}, "the antipolar orthorhombic (Pbca) phase's energy over the polar phase's, in meV per formula unit": {"r²SCAN+rVV10": -0.2, "r²SCAN": -0.1, "PBEsol": 0.0, "LDA": -0.1, "HSE06": 0.0, "methods_agree_on_the_sign": "too close to tell"}, "the tetragonal (P4₂/nmc) phase's energy over the polar phase's, in meV per formula unit": {"r²SCAN+rVV10": 0.5, "r²SCAN": 0.5, "PBEsol": 0.2, "LDA": 0.3, "HSE06": 0.0, "methods_agree_on_the_sign": "too close to tell"}, "the non-polar orthorhombic (Pbcn) phase's energy over the polar phase's, in meV per formula unit": {"r²SCAN+rVV10": 0.6, "r²SCAN": 0.5, "PBEsol": 0.3, "HSE06": -0.2, "methods_agree_on_the_sign": "too close to tell among these, but there is no value in LDA", "note": "The other case's record lists a doubt on this."}, "the polar phase's gap, in eV": {"r²SCAN+rVV10": 0.01, "r²SCAN": 0.01, "PBEsol": 0.0, "LDA": 0.01, "HSE06": 0.0, "methods_agree_on_the_sign": "too close to tell"}, "the polar phase's last filled and first empty levels, in eV": {"HSE06": [0.0, 0.0]}}, "phases": {"polar orthorhombic (Pca2₁)": {"search": "PET-MAD relaxed 3 starts, of which 3 kept this phase, and r²SCAN+rVV10 refined 2.", "r²SCAN+rVV10": {"a_b_c_A": [5.261, 5.05, 5.072], "volume_per_cation_site_A3": 33.69, "by_element": {"Zr": {"coordination": 6.8, "bond_A": 2.146, "bader_charge_e": 2.69}, "Hf": {"coordination": 6.8, "bond_A": 2.134, "bader_charge_e": 2.73}, "O": {"coordination": 3.4, "bond_A": 2.142, "bader_charge_e": -1.35}}, "mean_anion_shifts_from_fluorite_A": {"tetragonal_along_a": 0.356, "polar_along_c": 0.288, "antipolar_along_c": 0.283}, "rms_shift_from_the_pure_phase_A": 0.02}, "r²SCAN": {"a_b_c_A": [5.277, 5.061, 5.088]}, "PBEsol": {"a_b_c_A": [5.25, 5.042, 5.063]}, "LDA": {"a_b_c_A": [5.206, 5.006, 5.022]}, "gap_eV": {"r²SCAN+rVV10": 4.48, "r²SCAN": 4.48, "PBEsol": 3.94, "LDA": 3.97, "HSE06": 5.61}}, "monoclinic (P2₁/c)": {"search": "PET-MAD relaxed 3 starts, of which 3 kept this phase, and r²SCAN+rVV10 refined 2.", "r²SCAN+rVV10": {"a_b_c_A": [5.281, 5.118, 5.22], "angles_deg": [90.0, 90.0, 99.2], "volume_per_cation_site_A3": 34.82, "by_element": {"Zr": {"coordination": 6.7, "bond_A": 2.141, "bader_charge_e": 2.68}, "Hf": {"coordination": 6.7, "bond_A": 2.13, "bader_charge_e": 2.72}, "O": {"coordination": 3.4, "bond_A": 2.139, "bader_charge_e": -1.35}}}, "r²SCAN": {"a_b_c_A": [5.321, 5.143, 5.215], "angles_deg": [90.0, 90.0, 99.4]}, "PBEsol": {"a_b_c_A": [5.289, 5.119, 5.202], "angles_deg": [90.0, 90.0, 99.6]}, "LDA": {"a_b_c_A": [5.234, 5.075, 5.171], "angles_deg": [90.0, 90.0, 99.5]}, "gap_eV": {"r²SCAN+rVV10": 4.17, "r²SCAN": 4.16, "PBEsol": 3.6, "LDA": 3.62, "HSE06": 5.26}, "last_filled_and_first_empty_levels'_shifts_from_the_polar_phase_eV": {"HSE06": [0.01, -0.34]}}, "antipolar orthorhombic (Pbca)": {"search": "PET-MAD relaxed 3 starts, of which 3 kept this phase, and r²SCAN+rVV10 refined 2.", "r²SCAN+rVV10": {"a_b_c_A": [5.25, 5.022, 5.074], "volume_per_cation_site_A3": 33.45, "by_element": {"Zr": {"coordination": 6.8, "bond_A": 2.149, "bader_charge_e": 2.69}, "Hf": {"coordination": 6.9, "bond_A": 2.136, "bader_charge_e": 2.73}, "O": {"coordination": 3.5, "bond_A": 2.144, "bader_charge_e": -1.35}}}, "r²SCAN": {"a_b_c_A": [5.26, 5.035, 5.089]}, "PBEsol": {"a_b_c_A": [5.241, 5.014, 5.065]}, "LDA": {"a_b_c_A": [5.203, 4.977, 5.023]}, "gap_eV": {"r²SCAN+rVV10": 4.43, "r²SCAN": 4.4, "PBEsol": 3.87, "LDA": 3.91, "HSE06": 5.55}, "last_filled_and_first_empty_levels'_shifts_from_the_polar_phase_eV": {"HSE06": [-0.13, -0.18]}}, "tetragonal (P4₂/nmc)": {"search": "PET-MAD relaxed 3 starts, of which 3 kept this phase, and r²SCAN+rVV10 refined 2.", "r²SCAN+rVV10": {"a_b_c_A": [5.195, 5.073, 5.073], "volume_per_cation_site_A3": 33.42, "by_element": {"Zr": {"coordination": 6.7, "bond_A": 2.154, "bader_charge_e": 2.7}, "Hf": {"coordination": 6.7, "bond_A": 2.146, "bader_charge_e": 2.74}, "O": {"coordination": 3.3, "bond_A": 2.152, "bader_charge_e": -1.35}}, "rms_shift_from_the_pure_phase_A": 0.01, "share_of_Hf_and_Zr_with_eight_bonds_of_those_that_vacancies_allow": 1}, "r²SCAN": {"a_b_c_A": [5.22, 5.084, 5.084]}, "PBEsol": {"a_b_c_A": [5.176, 5.063, 5.063]}, "LDA": {"a_b_c_A": [5.109, 5.024, 5.024]}, "gap_eV": {"r²SCAN+rVV10": 4.69, "r²SCAN": 4.7, "PBEsol": 4.1, "LDA": 4.03, "HSE06": 5.8}, "last_filled_and_first_empty_levels'_shifts_from_the_polar_phase_eV": {"HSE06": [-0.2, -0.01]}}, "non-polar orthorhombic (Pbcn)": {"search": "PET-MAD relaxed 3 starts, of which 3 kept this phase, and r²SCAN+rVV10 refined 2.", "r²SCAN+rVV10": {"a_b_c_A": [5.678, 4.979, 5.202], "volume_per_cation_site_A3": 36.77, "by_element": {"Zr": {"coordination": 5.8, "bond_A": 2.095, "bader_charge_e": 2.7}, "Hf": {"coordination": 5.8, "bond_A": 2.085, "bader_charge_e": 2.74}, "O": {"coordination": 2.9, "bond_A": 2.092, "bader_charge_e": -1.36}}}, "r²SCAN": {"a_b_c_A": [5.729, 4.968, 5.23]}, "PBEsol": {"a_b_c_A": [5.685, 4.966, 5.197]}, "gap_eV": {"r²SCAN+rVV10": 5.1, "r²SCAN": 5.03, "PBEsol": 4.52, "HSE06": 6.24}, "last_filled_and_first_empty_levels'_shifts_from_the_polar_phase_eV": {"HSE06": [-0.41, 0.22]}}}, "r²SCAN+rVV10_structure_of_the_polar_phase": {"cell_A": [[10.522, 0.0, 0.0], [0.0, 10.1, 0.0], [0.0, 0.0, 10.145]], "fractional_positions": {"Zr": "0.0147 0.0083 0.0000; 0.0147 0.0083 0.5000; 0.9837 0.2415 0.2498; 0.9837 0.2415 0.7498; 0.0147 0.5083 0.0000; 0.0147 0.5083 0.5000; 0.9837 0.7415 0.2498; 0.9837 0.7415 0.7498; 0.2345 0.0088 0.2499; 0.2345 0.0088 0.7499; 0.2655 0.2412 0.9999; 0.2655 0.2412 0.4999; 0.2345 0.5088 0.2499; 0.2345 0.5088 0.7499; 0.2655 0.7412 0.9999; 0.2655 0.7412 0.4999; 0.5163 0.0085 0.9998; 0.5163 0.0085 0.4998; 0.4853 0.2417 0.2500; 0.4853 0.2417 0.7500; 0.5163 0.5085 0.9998; 0.5163 0.5085 0.4998; 0.4853 0.7417 0.2500; 0.4853 0.7417 0.7500", "Hf": "0.7340 0.0088 0.2503; 0.7340 0.0088 0.7503; 0.7660 0.2412 0.0003; 0.7660 0.2412 0.5003; 0.7340 0.5088 0.2503; 0.7340 0.5088 0.7503; 0.7660 0.7412 0.0003; 0.7660 0.7412 0.5003", "O": "0.1332 0.1444 0.1255; 0.1158 0.1441 0.3755; 0.1332 0.1444 0.6254; 0.1158 0.1441 0.8755; 0.0656 0.4106 0.1817; 0.1837 0.4105 0.4318; 0.0656 0.4106 0.6817; 0.1837 0.4105 0.9318; 0.1332 0.6444 0.1254; 0.1158 0.6441 0.3755; 0.1332 0.6444 0.6255; 0.1158 0.6441 0.8755; 0.0656 0.9106 0.1817; 0.1837 0.9105 0.4318; 0.0656 0.9106 0.6817; 0.1838 0.9105 0.9318; 0.3842 0.1059 0.1255; 0.3668 0.1056 0.3754; 0.3841 0.1059 0.6255; 0.3668 0.1056 0.8754; 0.3162 0.3395 0.1819; 0.4343 0.3394 0.4318; 0.3162 0.3395 0.6819; 0.4343 0.3394 0.9318; 0.3842 0.6059 0.1255; 0.3668 0.6056 0.3754; 0.3841 0.6059 0.6255; 0.3668 0.6056 0.8754; 0.3162 0.8395 0.1819; 0.4343 0.8394 0.4318; 0.3162 0.8395 0.6819; 0.4343 0.8394 0.9318; 0.6351 0.1448 0.1255; 0.6177 0.1442 0.3757; 0.6351 0.1448 0.6255; 0.6177 0.1442 0.8757; 0.5666 0.4117 0.1819; 0.6843 0.4089 0.4296; 0.5666 0.4117 0.6819; 0.6843 0.4089 0.9296; 0.6351 0.6448 0.1255; 0.6177 0.6442 0.3757; 0.6351 0.6448 0.6255; 0.6177 0.6442 0.8757; 0.5666 0.9117 0.1819; 0.6843 0.9089 0.4296; 0.5666 0.9117 0.6819; 0.6843 0.9089 0.9296; 0.8823 0.1058 0.1256; 0.8649 0.1052 0.3755; 0.8823 0.1058 0.6256; 0.8649 0.1052 0.8755; 0.8156 0.3411 0.1797; 0.9334 0.3383 0.4319; 0.8156 0.3411 0.6797; 0.9334 0.3383 0.9319; 0.8823 0.6058 0.1256; 0.8649 0.6052 0.3755; 0.8823 0.6058 0.6256; 0.8649 0.6052 0.8755; 0.8156 0.8411 0.1797; 0.9334 0.8383 0.4319; 0.8156 0.8411 0.6797; 0.9334 0.8383 0.9319"}}, "notes_on_the_results": {"doubts": ["In LDA, the Pbcn phase relaxed to a structure nearer to the tetragonal phase. It ended 0.03 Å rms from the pure tetragonal phase, with 0 atoms over 0.7 Å from its sites, and 4% of the way to the polar phase."]}, "run_times": ["one phase's search with PET-MAD, and its r²SCAN+rVV10 relaxations in our DFT code, 10 runs (96 atoms): 45 to 308 s each on 8 vCPUs (AMD EPYC, Intel Xeon).", "tighter r²SCAN+rVV10 relaxations of the phases in our DFT code, 5 runs (96 atoms): 46 to 96 s each on 8 vCPUs (AMD EPYC, Intel Xeon).", "r²SCAN+rVV10 single points in our DFT code, with a search for lower electronic states and Bader charges (96 atoms): 2,379 s on 8 vCPUs (Intel Xeon).", "the phases, bands and saddle relaxed again in r²SCAN, in our DFT code, with steps from PET-MAD (96 atoms): 2,587 s on 8 vCPUs (Intel Xeon).", "tighter r²SCAN relaxations of the phases in our DFT code (96 atoms): 613 s on 8 vCPUs (Intel Xeon).", "r²SCAN single points in our DFT code, with a search for lower electronic states (96 atoms): 1,292 s on 8 vCPUs (Intel Xeon).", "the phases, bands and saddle relaxed again in PBEsol, in our DFT code, with steps from PET-MAD (96 atoms): 4,093 s on 8 vCPUs (Intel Xeon).", "tighter PBEsol relaxations of the phases in our DFT code (96 atoms): 267 s on 8 vCPUs (Intel Xeon).", "PBEsol single points in our DFT code, with a search for lower electronic states (96 atoms): 114 s on 8 vCPUs (AMD EPYC).", "the phases, bands and saddle relaxed again in LDA, in our DFT code, with steps from PET-MAD (96 atoms): 2,148 s on 8 vCPUs (Intel Xeon).", "tighter LDA relaxations of the phases in our DFT code (96 atoms): 101 s on 8 vCPUs (AMD EPYC).", "LDA single points in our DFT code, with a search for lower electronic states (96 atoms): 139 s on 8 vCPUs (AMD EPYC).", "HSE06 single points in our DFT code, with a search for lower electronic states (96 atoms): 3,917 s on 16 vCPUs (Intel Xeon).", "r²SCAN+rVV10 single points in our DFT code, with a search for lower electronic states (96 atoms): 386 s on 8 vCPUs (Intel Xeon).", "HSE06 single points in our DFT code, with a search for lower electronic states (96 atoms): 74 s on one H100."]}